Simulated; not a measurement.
{"formula": "BaMnO3", "space_group": "R-3m", "property": "effective masses", "method": {"name": "r²SCAN+U without spin–orbit coupling or phonons, as the bare bands' conductivity masses, averaged over each edge's carriers at 300 K", "program": "The DFT code and BoltzTraP2 26.3.1"}, "notes": ["A carrier's mass is the harmonic mean over directions.", "The distance to the next band is the least at one k-point, among the states within 0.1 eV of the edge.", "The moments are held in their order, which a real crystal may have lost at 300 K. Another order, even of nearly the same energy, can halve or double a heavy mass.", "Values are capped at 50 mₑ. A heavier mass is only rough, and the interpolation's noise can make it far too light.", "These masses can depend strongly on the U, and with the same U two codes differed by a quarter in one of our tests. Real carriers in such a crystal may hop as small polarons, which are left out.", "The remaining notes are on the crystal's structure and ground state.", "A crystal with this formula and space group has been made, but this one began from another, predicted structure, and needn't have the same arrangement of atoms.", "In our tests on oxides, the gap in r²SCAN with a U missed measured ones by 0.5 eV on average, and was about as often too wide as too narrow.", "r²SCAN+U can choose the wrong magnetic order, or give one to a crystal that really has none."], "caution": "Some of these results are doubtful; see the notes after them.", "values": {"electron_mass_mₑ": 5.6, "electron_masses_by_direction_mₑ": {"in the ab plane": 3.8, "along c": "over 50"}, "electron_density_of_states_mass_mₑ": 8.3, "effective_density_of_conduction_states_at_300_K_per_cm3": 6e+20, "distance_to_the_next_conduction_band_of_its_spin_eV": 0.0, "hole_mass_mₑ": 4.7, "hole_masses_by_direction_mₑ": {"in the ab plane": 3.7, "along c": 10}, "hole_density_of_states_mass_mₑ": 3.4, "effective_density_of_valence_states_at_300_K_per_cm3": 1.6e+20, "distance_to_the_next_valence_band_of_its_spin_eV": 0.0}, "structure": {"cell": {"a": 5.689, "c": 35.466}, "sites": [["Ba", "3a", 0, 0, 0], ["Ba", "6c", 0, 0, 0.1337], ["Ba", "6c", 0, 0, 0.2654], ["Mn", "3b", 0, 0, 0.5], ["Mn", "6c", 0, 0, 0.3614], ["Mn", "6c", 0, 0, 0.4312], ["O", "9e", 0.5, 0, 0], ["O", "18h", 0.1464, 0.8536, 0.6028], ["O", "18h", 0.1489, 0.8511, 0.466]], "relaxed_in": "r²SCAN+U (U = 1.7 eV on Mn)", "starting_structure": "a calculated one from the Materials Project"}, "ground_state": {"method": "r²SCAN+U", "program": "dft", "energy_above_hull_meV_per_atom": 0, "magnetic_order": "antiferromagnetic"}, "notes_on_the_results": {"notes": ["Electrons: 3.83 mₑ in the ab plane and 110 along c, with a harmonic mean of 5.64. Their density-of-states mass, with all bands and valleys, is 8.34 mₑ. Two bands of one spin meet at the edge, to within 5 meV.", "The magnetic cell is twice as large as the crystal's primitive cell. That folds the bands, so the next band can be the same one, brought from another wavevector."], "on_the_method": {"known_error": "We have no test on magnets or on bands as narrow as its electrons' and holes', whose masses depend strongly on the functional and the U, and whose real carriers often hop as small polarons."}}, "run_times": {"this_property": ["r²SCAN+U single point with band energies, 7 runs (50 atoms, 100 k-points, spin-polarised): from 22 s (bands at 1 k-point) to 2.7 min (bands at 160 k-points) on 16 vCPUs (AMD EPYC), summing to 13 min.", "BoltzTraP2, band interpolation and Boltzmann transport (50 atoms, 48 bands, 74 irreducible k-points): 7 s on 4 vCPUs (AMD EPYC).", "Together these used 3.4 vCPU-hours."]}}